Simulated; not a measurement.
{"formula": "SbO(AsO4)", "space_group": "P2_12_12_1", "property": "point defect", "of": {"defect": "interstitial O"}, "method": {"name": "HSE06 supercell at one k-point, with the atoms held where r²SCAN left them after a search in PBEsol, and corrected for its size", "program": "VASP 6.6.1, with our DFT code for the band gap and the permittivities, and pydefect 0.10.1 for the correction", "known_error": "This sort of defect wasn't checked systematically, but donors' levels deeper than 0.1 eV were 0.3 eV from measured ones on average, and anion vacancies' 0.5 eV."}, "notes": ["Charges from +2 to −2 were calculated, in a supercell of 56 atoms whose images lie 9.8 Å apart. There, at one mean-value k-point, away from Γ, VASP relaxed 17 defect structures with PBEsol, and then, with r²SCAN, the best at each charge that the defect held. A relaxation stops, often at its first step in the second functional, once it is predicted to gain under 4 meV more in the first or 8 meV in the second, and that gain is counted. One that runs out of steps may have up to 50 meV left. The size correction (after Kumagai and Oba) uses a static permittivity of 6.5 to 8.4 by axis.", "Each charge's spin was chosen at a k-point that splits degenerate levels, and in PBEsol unless another came close there, so a higher one may be the true one. Only its likeliest places were calculated, so a lower one may have been missed. Only the nearest neighbours are listed, so longer bonds may be left out.", "The remaining notes are on the crystal's structure and ground state.", "The gap in r²SCAN is typically 20 to 30% too narrow, by our tests."], "caution": "Some of these results are doubtful; see the notes after them.", "structure": {"cell": {"a": 4.923, "b": 8.789, "c": 9.215}, "sites": [["Sb", "4a", 0.1171, 0.152, 0.3972], ["As", "4a", 0.1069, 0.5291, 0.7879], ["O", "4a", 0.0503, 0.5011, 0.9675], ["O", "4a", 0.0797, 0.8243, 0.0283], ["O", "4a", 0.1778, 0.6123, 0.2454], ["O", "4a", 0.1869, 0.0201, 0.8061], ["O", "4a", 0.2226, 0.706, 0.7494]], "relaxed_in": "r²SCAN", "starting_structure": "a calculated one from the Materials Project"}, "values": {"host_band_gap_eV": 3.97, "stable_charges": [2, 0, -2], "transition_levels": [{"charges": "+2/0", "above_valence_band_eV": 1.94, "below_conduction_band_eV": 2.03}, {"charges": "0/-2", "above_valence_band_eV": 3.48, "below_conduction_band_eV": 0.49}]}, "ground_state": {"method": "r²SCAN", "program": "our DFT code", "energy_above_hull_meV_per_atom": 0, "magnetic_order": "none"}, "notes_on_the_results": {"notes": ["VASP then ran HSE06 on five of the defect's structures and on the perfect cell, with the atoms held. Those are the states that were stable in r²SCAN or might become so, and the hybrid hasn't tested any other charge. The valence-band top is the perfect cell's highest level, moved by r²SCAN's step from its k-point to the true top, and the gap of 4.0 eV is HSE06's by our DFT code. These values leave out spin–orbit coupling, which hardly changes the ground state's gap.", "As the Fermi level rises through the gap, the defect's charge goes from +2 to 0, then −2. (+2/0) lies 1.94 eV above the valence-band top and 2.03 eV below the conduction-band bottom. It takes more than one electron at once (negative U), and there the charge +1 lies 0.32 eV higher. (0/−2) lies 3.48 eV above the valence-band top and 0.49 eV below the conduction-band bottom. It takes more than one electron at once (negative U), and there the charge −1 lies 0.16 eV higher.", "Counting from the valence-band top, the study from r²SCAN's energies, in the same gap, has (+2/0) at 1.88 eV; (0/−2) at 3.34 eV.", "At a charge of −2, it has 1 As at 1.76 Å and 1 Sb at 2.02 Å, and one O atom has moved 1.0 Å away from it. At a charge of 0, it has 1 O at 1.45 Å and 1 As at 1.76 Å, and one O atom has moved 0.8 Å away from it. At a charge of +2, with two unpaired electrons and 96% of the atoms' spin on two O, it has 1 O at 1.23 Å, and one As atom has moved 1.2 Å away from it.", "At a charge of +2, HSE06 leaves a force of 1.5 eV/Å, net of any in the perfect cell, on an atom, so that state might gain up to some tenths of an eV by relaxing.", "HSE06 often makes so wide a gap too narrow, by a few tenths of an eV or, in the widest, by over 2 eV, so levels may lie further from one edge or both than is given, and one just inside the true gap may be missed.", "The remaining notes are on the crystal's structure and ground state.", "Only estimates put some other structures of this formula higher, so one may still be lower. They rest partly on a stored DFT result in our DFT code's r²SCAN+rVV10, shifted by a fit to the scale of our DFT code's r²SCAN, and partly on a structure that a learned potential relaxed, and DFT didn't."]}, "run_times": {"this_property": ["Our DFT code, r²SCAN single point (28 atoms, 24 k-points): 16 s on 4 vCPUs (AMD EPYC).", "Our DFT code, HSE06 single point with band energies (28 atoms, 45 k-points, bands at 1 k-point): 3.5 min on 16 vCPUs (AMD EPYC).", "Our DFT code, r²SCAN single point with band energies (28 atoms, 54 k-points, bands at 4 k-points): 37 s on 4 vCPUs (AMD EPYC).", "Our DFT code, r²SCAN DFPT Γ-point phonons, permittivity and Born charges with their ground state (28 atoms, 54 k-points, further k-points of its own for the field's response): 2.5 min on 16 vCPUs (AMD EPYC).", "pydefect, finite-size charge corrections, 20 runs: 2 to 4 s each on 4 vCPUs (AMD EPYC), summing to 56 s.", "Its runs, timed or not, include those on the perfect crystal, and the semilocal search for the defect's structures."]}}